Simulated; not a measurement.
{"formula": "AuAlSn", "space_group": "P4/nmm", "property": "Bader charges", "method": {"name": "r²SCAN, with Bader's analysis of the density", "program": "our DFT code", "known_error": "In our tests on over 100 crystals, our DFT code's and VASP's mean charges of an element differed by 0.01 e in the median, and by about 0.3 e at most, in perchlorates, where our DFT code's match a calculation with all the electrons."}, "notes": ["A Bader charge is not an oxidation state: in a salt it's usually smaller, and in an alloy it also counts how the atoms share the space.", "Our own script averages the atoms' charges, and gives any maximum of the density on a bond between two like atoms of a non-metal or metalloid to those atoms.", "Electrons between the atoms, as in an electride, count as an atom's unless the density has a maximum there.", "The values leave out spin–orbit coupling.", "The remaining notes are on the crystal's structure and ground state.", "r²SCAN puts grey tin, the reference for Sn, about 0.1 eV per atom too far below white tin, the metal (against the real difference in Mehl et al., arXiv:2010.07168). So a metal's formation energy can be about 0.1 eV too high for each Sn atom, as our fit to measured intermetallics also finds, with a wide scatter. That changes its energy above the hull only where elemental Sn is a competing phase."], "structure": {"origin_choice": 2, "cell": {"a": 4.513, "c": 6.317}, "sites": [["Au", "2c", 0.25, 0.25, 0.2065], ["Al", "2a", 0.75, 0.25, 0], ["Sn", "2b", 0.75, 0.25, 0.5]], "relaxed_in": "r²SCAN", "starting_structure": "a calculated one from the Alexandria database"}, "values": {"mean_charges_e": {"Au": -2.18, "Al": 1.87, "Sn": 0.31}, "mean_basin_volumes_Å3": {"Au": 31.7, "Al": 8.4, "Sn": 24.2}}, "ground_state": {"method": "r²SCAN", "program": "our DFT code", "energy_above_hull_meV_per_atom": 56, "magnetic_order": "none"}, "run_times": {"this_property": ["Our DFT code, r²SCAN single point with Bader charges (6 atoms, 640 k-points): 11 s on 4 vCPUs (AMD EPYC)."]}}